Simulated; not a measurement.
{"formula": "InAlTe2", "space_group": "I-42d", "property": "band gap", "method": {"name": "HSE06, without phonons or spin–orbit coupling, but for the values that name the coupling", "program": "dft", "known_error": "In our tests on 150 semiconductors to which it gave 1 to 4 eV, HSE06 missed the measured gap by 0.3 eV on average, and was up to about 1 eV too narrow in ionic ones."}, "notes": ["HSE06's band edges were sought on its k-mesh, at points where the ground state's bands lie at or near their edges, and where its own levels pointed to a narrower gap. So a place that symmetry doesn't fix is usually taken from those bands, and is only rough.", "The change that spin–orbit coupling makes to the gap is from HSE06 made self-consistent with it.", "In our tests on 16 gaps under 4 eV, HSE06 with the coupling was 0.2 eV narrower than measured on average, and it can be 1 eV narrower in an ionic crystal.", "Coordinates of k are in the reciprocal axes of the conventional cell."], "caution": "The crystal's structure or ground state is in some doubt; see the notes after the results.", "values": {"band_gap_eV": 1.64, "gap_type": "indirect", "valence_top_at": "near k = (0, 0, 0.67)", "conduction_bottom_at": "near k = (0.54, 0, 0)", "least_direct_gap_eV": 1.94, "least_direct_gap_at": "near k = (0.62, 0, 0)", "band_gap_with_spin_orbit_eV": 1.54, "least_direct_gap_with_spin_orbit_eV": 1.83}, "structure": {"cell": {"a": 7.775, "c": 8.699}, "sites": [["In", "4a", 0, 0, 0], ["Al", "4b", 0, 0, 0.5], ["Te", "8d", 0.322, 0.25, 0.125]], "relaxed_in": "r²SCAN+rVV10", "starting_structure": "a calculated one from the Alexandria database"}, "ground_state": {"method": "r²SCAN+rVV10", "program": "dft", "energy_above_hull_meV_per_atom": 93, "band_gap_eV": 1.39, "band_gap_with_spin_orbit_eV": 1.31, "magnetic_order": "none"}, "notes_on_the_results": {"notes": ["The remaining notes are on the crystal's structure and ground state.", "The crystal lies 93 meV per atom above another structure of this formula, one from Alexandria in space group I4/mcm."]}, "run_times": {"this_property": ["HSE06 single point with band energies, 2 runs (8 atoms): 16 s (16 k-points, bands at 3 k-points) and 48 s (75 k-points, bands at 9 k-points) on 16 vCPUs (Intel Xeon).", "HSE06+SOC single point with band energies (8 atoms, 16 k-points, bands at 3 k-points): 3.4 min on 16 vCPUs (Intel Xeon).", "Together these used 71 vCPU-minutes."]}}